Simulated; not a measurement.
{"formula": "Sc2Re3Si4", "space_group": "P4_12_12", "property": "orbital make-up of the electronic states", "method": {"name": "r²SCAN, with Löwdin's projections of the states", "program": "our DFT code", "known_error": "In our tests on 61 crystals, our DFT code and VASP agreed within 0.05 eV on a centre and 1 point on a share nine times in ten, but another choice of orbitals often changes a share by 10 to 60% of itself, and typically moves a centre by 0.1 eV, or by 0.3 for an early metal's d and 0.7 for a metal's p."}, "notes": ["Our DFT code projects the states on free atoms' orbitals, made orthogonal by Löwdin's method, and our own script averages over energy, so counts and shares are approximate.", "A shell's centre is the mean energy of the middle 80% of its filled states, over all its element's atoms, and its marks are the means around their 10% and 90% points. Its count includes its share of the bonds, so a formally empty shell has one too.", "Energies are from the Fermi level, and states are counted down to −12 eV, or −17 for Sc 3d and Si 3p. A shell may have gaps between its marks, so its centre is a mean and needn't be a level. Weight in a distant band can pull a mark far out, and the centre too.", "Densities of states are of both spins, and are converged to about 5%, except beside narrow peaks and in dips. Those at the Fermi level are averaged over about 0.1 eV, so beside a steep edge they take in its tail.", "The rest of the states lies in shells that aren't named, such as most elements' outer s, or in no orbital, as between the atoms. Most metals' empty p shells aren't projected on, so their neighbours' counts and shares take in part of that weight.", "The d shell of Sc is wide enough to take in part of the neighbours' states, so its weight in the filled states and at the Fermi level can be too high.", "These states are calculated without spin–orbit coupling, which would split Re 5d."], "structure": {"cell": {"a": 6.594, "c": 12.404}, "sites": [["Sc", "8b", 0.0076, 0.3427, 0.2187], ["Re", "4a", 0.1682, 0.1682, 0], ["Re", "8b", 0.0188, 0.1855, 0.617], ["Si", "8b", 0.0263, 0.2774, 0.8117], ["Si", "8b", 0.1208, 0.8045, 0.9309]], "relaxed_in": "r²SCAN", "starting_structure": "a calculated one from the Materials Project"}, "values": {"filled_shells": {"Sc 3d": {"electrons_per_atom": 2.0, "centre_eV": -2.79, "lower_mark_eV": -7.2, "upper_mark_eV": -0.7}, "Re 5d": {"electrons_per_atom": 6.3, "centre_eV": -3.08, "lower_mark_eV": -6.5, "upper_mark_eV": -0.7}, "Si 3p": {"electrons_per_atom": 2.9, "centre_eV": -4.35, "lower_mark_eV": -7.7, "upper_mark_eV": -1.9}}, "states_at_the_fermi_level_per_eV_per_atom": 0.25, "mean_states_per_eV_per_atom_in_ranges_from_the_fermi_level": {"−1.5 to 0 eV": 0.44, "−0.3 to 0 eV": 0.41, "0 to 0.3 eV": 0.31, "0 to 1.5 eV": 0.49}, "shares_at_the_fermi_level_percent": {"Re 5d": 60, "Sc 3d": 16, "Si 3p": 15, "the rest": 8}, "states_at_the_fermi_level_per_eV_per_atom_of_its_element": {"Sc 3d": 0.18, "Re 5d": 0.45, "Si 3p": 0.085}}, "ground_state": {"method": "r²SCAN", "program": "our DFT code", "energy_above_hull_meV_per_atom": 0, "magnetic_order": "none"}, "notes_on_the_results": {"notes": ["Within 1.5 eV of the Fermi level the density of states, per eV and atom and averaged over about 0.1 eV, is highest (0.95) at the upper end of that range. Within 1.5 eV of the Fermi level it is lowest (0.24) at +0.85 eV."]}, "run_times": {"this_property": ["Our DFT code, r²SCAN single point with density of states (36 atoms, 108 k-points, 600-point k-mesh for the density of states): 4.6 min on 16 vCPUs (Intel Xeon)."]}}